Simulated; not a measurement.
{"formula": "Ti2AlC", "space_group": "P6_3/mmc", "property": "the elastic constants, and the bulk, shear and Young's moduli", "method": {"name": "small strains, starting from the crystal as relaxed in OFR2", "program": "VASP 6.6.1", "run_in": "OFR2", "as_run": ["VASP strained the relaxed crystal, in OFR2."], "in_general": "The cell is strained slightly along each independent direction, its atoms are relaxed, and the elastic constants are read from the stresses, in the ground state's own method and magnetic order. The moduli are Hill's means for a dense polycrystal at 0 K. They say how a perfect crystal gives at first, and nothing of when it yields or breaks. Our DFT code, VASP or ABINIT gives the forces and stresses, and our own scripts fit the constants to them. Outside our DFT code they also relax the atoms, and they correct VASP's stress for its cutoff."}, "notes": ["VASP strained the relaxed crystal, in OFR2."], "structure": {"cell": {"a": 3.048, "c": 13.642}, "sites": [["Ti", "4f", "1/3", "2/3", 0.5841], ["Al", "2c", "1/3", "2/3", 0.25], ["C", "2a", 0, 0, 0]], "relaxed_in": "OFR2", "starting_structure": "a calculated one from the Materials Project"}, "values": {"bulk_modulus_in_GPa": 147, "shear_modulus_in_GPa": 122, "Young's_modulus_in_GPa": 286}, "notes_on_the_results": {"notes": ["Elastic constants in GPa (atoms relaxed under strains of about 2%, x along a and y in the plane of a and b): C₁₁ = 320, C₁₂ = 65.6, C₁₃ = 65.4, C₃₃ = 292, C₄₄ = 118.", "A polycrystal, by Hill's mean: bulk modulus 147 GPa, shear modulus 122 GPa, Young's modulus 286 GPa, Poisson's ratio 0.18."]}, "run_times": {"this_calculation": ["The learned potential PET-OMat, finite-difference Hessian to precondition DFT's relaxation, 4 runs (8 atoms): 8 to 12 s each on 4 vCPUs (AMD EPYC), summing to 40 s.", "VASP, OFR2 relaxation in a fixed cell for the elastic constants, 2 runs (8 atoms, 2,420 k-points, 3 steps): 7.3 to 9.6 min each on 16 vCPUs (AMD EPYC).", "VASP, OFR2 relaxation in a fixed cell for the elastic constants, 2 runs (8 atoms, 2,420 k-points, 3 steps): 16 to 40 min each on 32 vCPUs (AMD EPYC).", "Together these used 34 vCPU-hours."]}}